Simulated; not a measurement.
{"formula": "CaPtCuGa2", "space_group": "I-4m2", "property": "plasma frequency and Fermi velocity", "method": {"name": "r²SCAN", "program": "The DFT code and BoltzTraP2 26.3.1", "known_error": "In our tests on 28 metals, its plasma frequencies missed the measured ones by 13% in the median and were mostly too high, most of all in the magnets Fe and FeSn, at 1.7 and 2.6 times the measured."}, "notes": ["BoltzTraP2 interpolated the bands from 210 irreducible k-points. The sums over the Fermi surface are at 300 K, without spin–orbit coupling. The plasma frequency is Drude's, unscreened. All electrons are taken to have one mean free path λ, which isn't calculated. Correlations that make electrons heavier are left out."], "values": {"plasma_frequency_eV": 6.08, "rms_fermi_velocity_1e5_m_per_s": 7.45, "resistivity_times_mean_free_path_1e-16_ohm_m2": 10.5, "lowest_plasma_frequency_eV": 5.41, "highest_plasma_frequency_eV": 6.39, "resistivity_times_mean_free_path_along_best_axis_1e-16_ohm_m2": 9.39, "resistivity_times_mean_free_path_along_worst_axis_1e-16_ohm_m2": 13.7}, "structure": {"cell": {"a": 4.19, "c": 10.368}, "sites": [["Ca", "2a", 0, 0, 0], ["Pt", "2c", 0, 0.5, 0.25], ["Cu", "2d", 0, 0.5, 0.75], ["Ga", "4e", 0, 0, 0.377]], "relaxed_in": "r²SCAN", "starting_structure": "a calculated one from the Alexandria database"}, "ground_state": {"method": "r²SCAN", "program": "dft", "energy_above_hull_meV_per_atom": 70, "magnetic_order": "none"}, "notes_on_the_results": {"notes": ["The plasma frequency is 6.39 eV in the ab plane and 5.41 along c, with a root mean square of 6.08. On their own k-mesh, these sums have 0.46 states per eV and atom at the Fermi level.", "The resistivity times λ is 9.39 × 10⁻¹⁶ Ω m² in the ab plane and 13.7 along c, with a harmonic mean of 10.5."]}, "run_times": {"this_property": ["r²SCAN single point with band energies, 3 runs (5 atoms, 512 k-points): from 28 s (bands at 89 k-points) to 81 s (bands at 320 k-points) on 4 vCPUs, summing to 2.5 min.", "BoltzTraP2, band interpolation and Boltzmann transport, 2 runs (5 atoms, 5 bands): 7 s (89 irreducible k-points) and 8 s (210 irreducible k-points) on 4 vCPUs (AMD EPYC).", "Together these used 11 vCPU-minutes."]}}